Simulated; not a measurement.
{"material": "amorphous Sn₇Se₉₃", "nominal_atomic_percent": {"Se": 93.0, "Sn": 7.0}, "how_its_cells_were_made": "A learned potential (a NEP) cooled 6 melts of about 100 atoms (starting temperature 1200 K) at 0.7 K/ps, under 0.3 GPa, and another, PET-MAD, annealed them. VASP, in r²SCAN+rVV10 without spin, then relaxed each glass's atoms and volume at 0 K. The melts were cooled under a load, which was chosen to bring six trial glasses near their measured densities. So fast a quench leaves more disorder than a real glass has, and the composition may really crystallise or unmix.", "cell": "Number 4 of 6. One cell's values scatter about the glass's.", "atoms_in_the_cell": {"Se": 93, "Sn": 7}, "structure": {"method": "A learned potential's quench, last relaxed in r²SCAN+rVV10 by our DFT code.", "cubic_cell_side_angstrom": 14.61, "positions_angstrom": {"Se": [[3.95, 11.79, 1.64], [14.21, 7.82, 8.67], [8.05, 14.16, 2.56], [4.15, 5.68, 2.42], [3.13, 12.67, 11.88], [7.28, 7.14, 8.75], [13.44, 8.02, 14.42], [12.32, 2.96, 2.81], [13.89, 3.79, 4.43], [6.07, 0.42, 12.48], [13.66, 2.23, 1.09], [4.74, 7.48, 5.47], [7.81, 9.18, 4.72], [3.36, 9.63, 14.05], [13.48, 6.48, 1.55], [6.02, 13.96, 10.36], [12.22, 9.28, 6.53], [12.52, 14.05, 8.12], [9.91, 7.84, 12.5], [4.38, 0.33, 6.87], [1.09, 7.35, 5.67], [6.43, 12.47, 5.6], [10.14, 0.06, 11.89], [2.74, 1.88, 10.39], [2.88, 8.8, 6.1], [0.25, 4.42, 8.55], [12.05, 10.73, 12.65], [14.32, 13.54, 0.56], [1.05, 13.31, 4.82], [7.5, 12.48, 7.69], [7.4, 5.57, 5.63], [10.09, 0.67, 2.77], [0.0, 2.62, 12.34], [3.95, 4.42, 12.96], [9.96, 3.6, 12.96], [1.78, 5.05, 10.26], [2.23, 4.32, 2.35], [12.76, 7.73, 10.62], [4.64, 13.58, 3.04], [11.65, 13.53, 3.09], [0.58, 11.59, 14.21], [9.31, 5.34, 1.02], [13.27, 1.48, 10.76], [12.44, 14.22, 11.92], [3.05, 6.3, 8.73], [0.66, 7.3, 13.09], [2.81, 2.45, 3.64], [2.15, 9.35, 10.5], [1.5, 13.12, 8.55], [5.82, 8.5, 3.64], [12.9, 5.77, 5.13], [6.23, 3.9, 4.44], [11.92, 9.29, 4.16], [11.44, 11.05, 10.37], [12.06, 12.82, 0.88], [8.66, 14.53, 7.74], [2.45, 7.5, 14.56], [10.53, 10.87, 7.02], [6.37, 9.28, 8.69], [6.33, 3.42, 8.95], [6.18, 2.15, 0.97], [9.76, 1.4, 13.78], [10.88, 2.47, 6.72], [9.56, 5.63, 4.7], [7.84, 4.07, 12.06], [14.03, 11.7, 4.4], [12.85, 5.4, 10.86], [5.51, 9.23, 13.14], [3.9, 10.79, 10.39], [11.12, 4.58, 7.67], [3.73, 4.59, 7.27], [9.49, 7.71, 8.05], [6.94, 9.75, 0.28], [10.01, 9.95, 13.55], [1.73, 3.23, 7.18], [6.78, 12.1, 14.23], [0.56, 10.33, 2.68], [13.3, 3.8, 13.86], [8.29, 2.7, 10.12], [8.66, 13.09, 0.46], [7.38, 6.09, 14.5], [0.84, 12.3, 11.96], [7.5, 10.3, 10.51], [11.42, 12.89, 6.29], [0.47, 9.93, 8.82], [2.23, 12.21, 6.53], [9.56, 6.91, 2.75], [7.48, 2.0, 5.0], [10.81, 4.42, 10.02], [7.94, 11.43, 4.11], [2.87, 10.39, 3.19], [12.94, 1.25, 6.71], [2.45, 0.78, 14.39]], "Sn": [[6.6, 1.43, 7.35], [9.78, 9.06, 10.22], [3.97, 1.88, 12.6], [5.39, 4.54, 0.47], [14.02, 7.78, 3.72], [3.66, 14.39, 9.31], [3.96, 1.1, 1.78]]}}, "density": {"method": "The volume that VASP's r²SCAN+rVV10 gave after the learned potential's quench.", "known_error": "It was about 4% under the measured density in 32 chalcogenide glasses and films.", "g_per_cm3": 4.35}, "thermal_conductivity": {"method": "Calculated by the harmonic theory of Allen and Feldman, in r²SCAN+rVV10 without spin, by our plane-wave PAW DFT code. That relaxed the cell's atoms again at its volume, to 0.003 eV/Å, and found its force constants by perturbation theory, at 300 eV and Γ. They were interpolated to 4×4×4 wavevectors, with the long-ranged forces of the Born charges. A mode's diffusivity sums its couplings to the others by the heat flux, and we gave that sum's delta function a Gaussian's standard deviation of 0.33 meV, which is four spacings of the lower half of the modes. The modes have Bose–Einstein statistics, and the structure is frozen at every temperature. Anharmonicity, the long free paths of sound waves, any electrons' heat and a film's interfaces are left out.", "known_error": "It usually reads low, and it failed its check on changes. For about 35 chalcogenide glasses and films at room temperature, it gave a median of about 0.75 of the measured value, and 0.6 to 1.15 for eight in ten. Most bulk selenides read about 0.7, as did Ge₂Sb₂Te₅, the best-measured film, while one laboratory's films and two Te-rich glasses mostly read high. It followed the changes among bulk Ge–Ga–Se glasses, but among like tellurides it did worse than assuming none. Other temperatures are unchecked, and many such glasses soften or crystallise below 600 K.", "at_300_k_w_per_m_k": 0.133, "along_x_y_and_z_at_300_k_w_per_m_k": [0.139, 0.122, 0.139], "by_temperature_w_per_m_k": {"100 K": 0.124, "150 K": 0.13, "200 K": 0.132, "250 K": 0.133, "300 K": 0.133, "400 K": 0.134, "500 K": 0.134, "600 K": 0.135}}, "dielectric_response": {"method": "Perturbation theory in r²SCAN+rVV10 by our DFT code, on one shifted k-point, with the ions' part from the harmonic modes at Γ. One soft mode can dominate that part in a cell.", "known_error": "These weren't checked against measurements, and defect levels in a quenched cell's gap can inflate them. In 99 chalcogenide cells the electronic constant was a median 6% above that of a method in VASP, and the static one 9%.", "electronic_dielectric_constant": 7.63, "static_dielectric_constant": 10.6, "mean_born_charges_e": {"Se": -0.22, "Sn": 2.93}}, "run_times": ["r²SCAN+rVV10 relaxation, perturbation theory with a field and Allen–Feldman sums in our DFT code (100 atoms): 1,196 s on 16 vCPUs (AMD EPYC)."]}